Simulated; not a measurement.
{"material": "amorphous Hf₀.₉Mg₀.₁O₁.₉ on InSb", "family": "amorphous insulators on silicon, germanium and other cubic channels", "design": {"channel": "InSb", "host": "Hf", "guest": "Mg", "share": 0.1, "nitrogen": 0}, "what": "one periodic stack of amorphous Hf₀.₉Mg₀.₁O₁.₉ and InSb(001), with two interfaces", "formula": "Hf55In48Mg6O128Sb40", "method": "A stack is periodic, with two abrupt interfaces on InSb(001), and has no native oxide, interlayer, hydrogen or fixed charge. Both of the channel's faces end in In. The insulator has just enough extra anions to take the electrons of the faces' cut bonds. The insulator was melted and quenched between the faces by the learned potential PET-MAD, with every mass set to 25 u, under restraints that keep the channel whole, its back bonds free of anions, the anions apart and the film unpolarised. Then r²SCAN relaxed it for up to about eight steps at one k-point, with the channel's inner planes held, and lined up the two sides by the potentials at their atoms. The insulator's edges are medians over 6 cells of the glass alone, which PET-MAD quenched and r²SCAN relaxed. They are from PBE0 with 1/ε∞ of exact exchange, in one snapshot of PET-MAD's zero-point and 300 K vibrations. The channel's edges are HSE06's at r²SCAN's lattice, with the valence edge raised as spin–orbit coupling raises r²SCAN's. The code is our DFT code, but for the channel's lattice and spin–orbit shift and the glass's ε∞, which are VASP's.", "check_against_measurements": {"summary": "This method failed its check, against internal photoemission from one group on 12 channels and photoemission from seven groups on silicon. Between channels, a change in the insulator's conduction edge over the channel's valence edge was 0.68 eV off (root mean square), where 0.5 was allowed and predicting no change gives 0.70. A change of insulator was 0.69 eV off for electrons, against 0.64, and 0.87 for holes, against 0.92. Without silica, both were about twice as far off as predicting no change. Against internal photoemission, the conduction edges of insulators other than silica lay 0.5 eV too low on silicon, on average, and 0.5 eV too high on germanium. Barriers for holes were 0.7 eV too high on average, and Al₂O₃'s and HfO₂'s on silicon 0.9 to 2.3 eV too high. Nine of the alloy channels weren't compared, SiGe among them. The channel's gap, which the barrier for electrons subtracts, is unchecked, as are the density, the permittivity and the bonds.", "properties": {}}, "caveats": ["The potential feels no long-range field, and it sets where the ions near the interface end up, and so the interface's dipole. Melting eight pairs again in r²SCAN moved their mean barriers by up to 0.7 eV, and the standard errors leave that out.", "A stack has a gap if r²SCAN gives it over 0.3 eV at its one k-point. The others are averaged in, and the mean is unsound if they are the majority.", "By our own rule, a cell is partly crystallised if its cations' strongest Bragg peak is over half a perfect crystal's. Glassy ones have 0.15 to 0.4 of it, and some lie between.", "The hybrid's gaps of these glasses can miss those of real films by about 2 eV either way. Silica's is 9.9 eV against a measured 8.9 (Afanas'ev and Stesmans, 2000)."], "caution": "Some of these results are doubtful; see the notes after them.", "this_stack": {"electron_barrier_ev": 3.189, "hole_barrier_ev": 2.787, "r2scan_gap_at_one_k_point_ev": 0.873}, "mean_of_all_stacks": {"electron_barrier_ev": 3.04, "hole_barrier_ev": 2.935, "percent_with_a_gap": 100.0}, "partly_crystallised": false, "strongest_bragg_peak_of_the_cations": 0.24, "mean_atom_of_the_channel_faces": {"bonds_to_insulator_anions": 2.375, "bonds_to_insulator_cations": 0.25, "bonds_along_the_face": 0.0, "share_with_under_four_bonds": 0.0}, "largest_force_left_ev_angstrom": 0.403, "quench_ps": 13.8, "structure_from_learned_potential": {"lattice_angstrom": [[13.113, 0.0, 0.0], [0.0, 13.113, 0.0], [0.0, 0.0, 33.298]], "sites_fractional": [["In", 0.9862, 0.9764, 0.4896], ["In", 0.2708, 0.2683, 0.5028], ["In", 0.0736, 0.5327, 0.5087], ["In", 0.2433, 0.7777, 0.4939], ["In", 0.4861, 0.9875, 0.4875], ["In", 0.7657, 0.2698, 0.4936], ["In", 0.5118, 0.5317, 0.4877], ["In", 0.775, 0.7601, 0.4829], ["Sb", 0.1418, 0.3858, 0.4486], ["Sb", 0.3692, 0.1336, 0.4455], ["Sb", 0.121, 0.8765, 0.4378], ["Sb", 0.3623, 0.6362, 0.4443], ["Sb", 0.6279, 0.3838, 0.4436], ["Sb", 0.8795, 0.131, 0.443], ["Sb", 0.6307, 0.8782, 0.4412], ["Sb", 0.8967, 0.6068, 0.4505], ["In", 0.0077, 0.2593, 0.3963], ["In", 0.2536, 0.0045, 0.3935], ["In", 0.9938, 0.7412, 0.3945], ["In", 0.2527, 0.5038, 0.3935], ["In", 0.5017, 0.2529, 0.3953], ["In", 0.7558, 0.0076, 0.3933], ["In", 0.4983, 0.7493, 0.3949], ["In", 0.7577, 0.5044, 0.3951], ["Sb", 0.125, 0.125, 0.3446], ["Sb", 0.375, 0.375, 0.3446], ["Sb", 0.125, 0.625, 0.3446], ["Sb", 0.375, 0.875, 0.3446], ["Sb", 0.625, 0.125, 0.3446], ["Sb", 0.875, 0.375, 0.3446], ["Sb", 0.625, 0.625, 0.3446], ["Sb", 0.875, 0.875, 0.3446], ["In", 0.0, 0.0, 0.2954], ["In", 0.25, 0.25, 0.2954], ["In", 0.0, 0.5, 0.2954], ["In", 0.25, 0.75, 0.2954], ["In", 0.5, 0.0, 0.2954], ["In", 0.75, 0.25, 0.2954], ["In", 0.5, 0.5, 0.2954], ["In", 0.75, 0.75, 0.2954], ["Sb", 0.125, 0.375, 0.2461], ["Sb", 0.375, 0.125, 0.2461], ["Sb", 0.125, 0.875, 0.2461], ["Sb", 0.375, 0.625, 0.2461], ["Sb", 0.625, 0.375, 0.2461], ["Sb", 0.875, 0.125, 0.2461], ["Sb", 0.625, 0.875, 0.2461], ["Sb", 0.875, 0.625, 0.2461], ["In", 0.0, 0.25, 0.1969], ["In", 0.25, 0.0, 0.1969], ["In", 0.0, 0.75, 0.1969], ["In", 0.25, 0.5, 0.1969], ["In", 0.5, 0.25, 0.1969], ["In", 0.75, 0.0, 0.1969], ["In", 0.5, 0.75, 0.1969], ["In", 0.75, 0.5, 0.1969], ["Sb", 0.125, 0.125, 0.1477], ["Sb", 0.375, 0.375, 0.1477], ["Sb", 0.125, 0.625, 0.1477], ["Sb", 0.375, 0.875, 0.1477], ["Sb", 0.625, 0.125, 0.1477], ["Sb", 0.875, 0.375, 0.1477], ["Sb", 0.625, 0.625, 0.1477], ["Sb", 0.875, 0.875, 0.1477], ["In", 0.9929, 0.002, 0.0979], ["In", 0.2483, 0.2565, 0.0966], ["In", 0.0037, 0.494, 0.0962], ["In", 0.246, 0.7541, 0.099], ["In", 0.5042, 0.0034, 0.094], ["In", 0.7502, 0.2492, 0.0993], ["In", 0.495, 0.5057, 0.0984], ["In", 0.7497, 0.751, 0.0991], ["Sb", 0.1214, 0.3721, 0.0401], ["Sb", 0.3853, 0.1523, 0.0456], ["Sb", 0.1124, 0.8643, 0.0506], ["Sb", 0.3672, 0.6275, 0.0462], ["Sb", 0.6162, 0.3765, 0.051], ["Sb", 0.843, 0.1031, 0.0523], ["Sb", 0.5985, 0.8365, 0.0506], ["Sb", 0.8672, 0.6143, 0.0478], ["In", 0.997, 0.2042, 0.0114], ["In", 0.2327, 0.0219, 0.0175], ["In", 0.0119, 0.7101, 0.9996], ["In", 0.248, 0.5123, 0.9915], ["In", 0.478, 0.3171, 0.9894], ["In", 0.7383, 0.8909, 0.9938], ["In", 0.4844, 0.6998, 0.9817], ["In", 0.7216, 0.5052, 0.0], ["O", 0.5633, 0.6677, 0.5111], ["O", 0.1118, 0.2908, 0.8468], ["O", 0.1848, 0.6865, 0.8716], ["O", 0.5594, 0.6993, 0.6249], ["Hf", 0.4934, 0.5471, 0.7349], ["Hf", 0.0659, 0.9601, 0.697], ["Hf", 0.3258, 0.0379, 0.6552], ["O", 0.6246, 0.6223, 0.9753], ["O", 0.1445, 0.2305, 0.5376], ["O", 0.5722, 0.2332, 0.6807], ["O", 0.5562, 0.3551, 0.9355], ["O", 0.8242, 0.2132, 0.6039], ["Hf", 0.8369, 0.0554, 0.8586], ["O", 0.73, 0.7954, 0.9401], ["O", 0.6114, 0.7452, 0.882], ["O", 0.7928, 0.7507, 0.7107], ["O", 0.5025, 0.8316, 0.9484], ["Hf", 0.4087, 0.3691, 0.5727], ["Hf", 0.8955, 0.3567, 0.5778], ["Hf", 0.0916, 0.6989, 0.816], ["Hf", 0.721, 0.3182, 0.9174], ["O", 0.7586, 0.3937, 0.6182], ["O", 0.645, 0.5574, 0.7291], ["Hf", 0.5364, 0.1838, 0.5643], ["O", 0.5453, 0.0027, 0.7319], ["Hf", 0.3449, 0.669, 0.8811], ["Hf", 0.4192, 0.1093, 0.7477], ["O", 0.4887, 0.0348, 0.5547], ["O", 0.5343, 0.8525, 0.5708], ["O", 0.9482, 0.9704, 0.8925], ["O", 0.9396, 0.0283, 0.6721], ["Mg", 0.8382, 0.4761, 0.7791], ["Hf", 0.2989, 0.8537, 0.7419], ["Hf", 0.426, 0.9608, 0.8403], ["O", 0.25, 0.7149, 0.7575], ["O", 0.7394, 0.779, 0.5454], ["O", 0.8998, 0.0366, 0.5441], ["Hf", 0.1315, 0.9543, 0.5906], ["O", 0.0141, 0.442, 0.555], ["Mg", 0.8798, 0.4963, 0.8985], ["O", 0.3935, 0.8019, 0.6906], ["O", 0.3218, 0.9726, 0.9726], ["Hf", 0.5252, 0.8948, 0.6915], ["Hf", 0.5983, 0.9704, 0.603], ["O", 0.2916, 0.6145, 0.6226], ["O", 0.1598, 0.9136, 0.7428], ["O", 0.6208, 0.1225, 0.6119], ["O", 0.1666, 0.4393, 0.6247], ["Hf", 0.771, 0.1088, 0.9565], ["O", 0.9999, 0.0346, 0.7428], ["O", 0.3183, 0.5027, 0.8775], ["O", 0.1614, 0.5342, 0.6941], ["Hf", 0.0319, 0.945, 0.7928], ["O", 0.6427, 0.198, 0.7634], ["O", 0.3547, 0.7784, 0.6007], ["O", 0.3714, 0.4253, 0.9626], ["Hf", 0.9393, 0.706, 0.7329], ["O", 0.4826, 0.0667, 0.8011], ["O", 0.2939, 0.7657, 0.9291], ["Mg", 0.1651, 0.1956, 0.808], ["O", 0.0414, 0.0781, 0.6064], ["O", 0.2896, 0.3543, 0.811], ["Hf", 0.854, 0.0851, 0.7236], ["Hf", 0.6049, 0.3277, 0.7352], ["O", 0.6833, 0.5859, 0.5781], ["O", 0.4845, 0.9853, 0.8993], ["O", 0.753, 0.9966, 0.7452], ["O", 0.2734, 0.3879, 0.5497], ["O", 0.2995, 0.356, 0.693], ["O", 0.734, 0.9768, 0.5775], ["O", 0.3632, 0.1614, 0.6834], ["Hf", 0.0225, 0.1508, 0.5526], ["Hf", 0.4179, 0.6976, 0.647], ["O", 0.8729, 0.945, 0.9643], ["Hf", 0.3798, 0.9029, 0.567], ["Mg", 0.1357, 0.355, 0.5758], ["O", 0.8197, 0.6396, 0.8981], ["O", 0.4382, 0.616, 0.9261], ["O", 0.524, 0.4549, 0.7846], ["Hf", 0.2043, 0.7114, 0.589], ["O", 0.6604, 0.9988, 0.957], ["O", 0.3562, 0.9832, 0.7117], ["O", 0.095, 0.0799, 0.9955], ["Hf", 0.6615, 0.4425, 0.572], ["O", 0.5725, 0.9084, 0.839], ["O", 0.7562, 0.1589, 0.9023], ["O", 0.9043, 0.245, 0.5323], ["O", 0.5893, 0.3163, 0.5954], ["O", 0.5153, 0.4626, 0.5464], ["O", 0.666, 0.6482, 0.8142], ["O", 0.4446, 0.2616, 0.7433], ["O", 0.9029, 0.9907, 0.8121], ["Hf", 0.8505, 0.8847, 0.5643], ["O", 0.7901, 0.5035, 0.8386], ["O", 0.638, 0.832, 0.7789], ["Hf", 0.6354, 0.9898, 0.7838], ["Hf", 0.8099, 0.4654, 0.6725], ["Hf", 0.2891, 0.314, 0.7531], ["O", 0.7216, 0.2449, 0.9707], ["O", 0.9643, 0.636, 0.6763], ["Hf", 0.9869, 0.7632, 0.6354], ["Hf", 0.6941, 0.2484, 0.6436], ["O", 0.4852, 0.4043, 0.8553], ["O", 0.3376, 0.4888, 0.757], ["Hf", 0.1382, 0.7462, 0.9237], ["O", 0.9827, 0.755, 0.938], ["Hf", 0.5433, 0.7465, 0.824], ["O", 0.7934, 0.1573, 0.6747], ["O", 0.8924, 0.855, 0.5068], ["Hf", 0.383, 0.4731, 0.8199], ["Hf", 0.6134, 0.898, 0.9069], ["O", 0.5973, 0.759, 0.7006], ["Hf", 0.9405, 0.165, 0.6426], ["O", 0.8629, 0.3454, 0.9007], ["Hf", 0.7131, 0.7385, 0.6585], ["O", 0.1705, 0.6513, 0.5324], ["Hf", 0.0536, 0.5262, 0.648], ["O", 0.8348, 0.7882, 0.6213], ["Hf", 0.6779, 0.6389, 0.9185], ["O", 0.9365, 0.3726, 0.7982], ["Mg", 0.161, 0.4406, 0.8524], ["O", 0.1219, 0.0542, 0.82], ["O", 0.7117, 0.3826, 0.7793], ["O", 0.1267, 0.8985, 0.9268], ["O", 0.6051, 0.5272, 0.8875], ["Mg", 0.7785, 0.1156, 0.5615], ["Hf", 0.9692, 0.3261, 0.8547], ["O", 0.4601, 0.9642, 0.6396], ["O", 0.4174, 0.2341, 0.6082], ["O", 0.2858, 0.1621, 0.7695], ["Hf", 0.0171, 0.0256, 0.9465], ["Hf", 0.6777, 0.6956, 0.7515], ["O", 0.9756, 0.6404, 0.8386], ["O", 0.0995, 0.0177, 0.5356], ["Hf", 0.3721, 0.902, 0.928], ["Hf", 0.6372, 0.4566, 0.8319], ["Hf", 0.8246, 0.6614, 0.8352], ["O", 0.5125, 0.6804, 0.7661], ["O", 0.8781, 0.198, 0.8398], ["O", 0.1872, 0.5563, 0.811], ["Hf", 0.6107, 0.7123, 0.5626], ["Hf", 0.7498, 0.2365, 0.8047], ["O", 0.9939, 0.7984, 0.7758], ["O", 0.0657, 0.6415, 0.6086], ["O", 0.3752, 0.8823, 0.5081], ["O", 0.7135, 0.0861, 0.8217], ["Hf", 0.1471, 0.9818, 0.873], ["O", 0.7497, 0.5941, 0.6582], ["O", 0.3926, 0.5871, 0.6881], ["O", 0.5061, 0.4146, 0.7008], ["O", 0.0141, 0.2658, 0.599], ["O", 0.9043, 0.4422, 0.7222], ["O", 0.775, 0.3963, 0.5376], ["O", 0.4354, 0.2594, 0.5291], ["O", 0.4369, 0.6221, 0.835], ["O", 0.4037, 0.4234, 0.6291], ["O", 0.0206, 0.4582, 0.8772], ["O", 0.7183, 0.3534, 0.6921], ["O", 0.6462, 0.8958, 0.6514], ["Hf", 0.2864, 0.4853, 0.6597], ["O", 0.9983, 0.8244, 0.6909], ["O", 0.6814, 0.3194, 0.8537], ["O", 0.8631, 0.2129, 0.7576], ["Hf", 0.4635, 0.4649, 0.9106], ["O", 0.2185, 0.844, 0.5542], ["O", 0.9347, 0.44, 0.6357], ["Hf", 0.8628, 0.8389, 0.909], ["O", 0.8337, 0.6352, 0.771], ["O", 0.1026, 0.8534, 0.8376], ["O", 0.9255, 0.1463, 0.9565], ["O", 0.2859, 0.0049, 0.5952], ["O", 0.9857, 0.239, 0.6899], ["Hf", 0.9788, 0.3149, 0.7428], ["O", 0.75, 0.9496, 0.8889], ["O", 0.4125, 0.8032, 0.8616], ["O", 0.754, 0.4749, 0.9406], ["O", 0.1413, 0.8162, 0.6273], ["O", 0.1756, 0.0048, 0.6597], ["Hf", 0.4349, 0.2945, 0.6673], ["O", 0.6667, 0.1815, 0.531], ["O", 0.9926, 0.8685, 0.5877], ["O", 0.1436, 0.6388, 0.9693], ["O", 0.1036, 0.0947, 0.907], ["O", 0.1308, 0.302, 0.756], ["O", 0.8444, 0.802, 0.8524], ["O", 0.2974, 0.9744, 0.8764], ["Hf", 0.2045, 0.5766, 0.7518], ["O", 0.3688, 0.8944, 0.7896], ["O", 0.0569, 0.6234, 0.7581]]}, "structure_after_r2scan": {"lattice_angstrom": [[13.113, 0.0, 0.0], [0.0, 13.113, 0.0], [0.0, 0.0, 33.298]], "sites_fractional": [["In", 0.9896, 0.9722, 0.4906], ["In", 0.2752, 0.2598, 0.5023], ["In", 0.0813, 0.5297, 0.5095], ["In", 0.2468, 0.7726, 0.4953], ["In", 0.4896, 0.9773, 0.4892], ["In", 0.7727, 0.2575, 0.4942], ["In", 0.5143, 0.5253, 0.486], ["In", 0.7839, 0.7585, 0.4811], ["Sb", 0.1451, 0.3817, 0.449], ["Sb", 0.3754, 0.126, 0.4461], ["Sb", 0.1249, 0.8729, 0.4389], ["Sb", 0.3637, 0.6325, 0.4445], ["Sb", 0.6329, 0.3769, 0.4444], ["Sb", 0.8849, 0.1258, 0.4427], ["Sb", 0.6348, 0.8755, 0.4411], ["Sb", 0.9009, 0.6028, 0.4493], ["In", 0.0084, 0.2594, 0.3966], ["In", 0.2532, 0.0034, 0.394], ["In", 0.9956, 0.7417, 0.3946], ["In", 0.2516, 0.5027, 0.3936], ["In", 0.5026, 0.2527, 0.3959], ["In", 0.7558, 0.0078, 0.3931], ["In", 0.4987, 0.7487, 0.3953], ["In", 0.756, 0.5023, 0.3952], ["Sb", 0.125, 0.125, 0.3446], ["Sb", 0.375, 0.375, 0.3446], ["Sb", 0.125, 0.625, 0.3446], ["Sb", 0.375, 0.875, 0.3446], ["Sb", 0.625, 0.125, 0.3446], ["Sb", 0.875, 0.375, 0.3446], ["Sb", 0.625, 0.625, 0.3446], ["Sb", 0.875, 0.875, 0.3446], ["In", 0.0, 0.0, 0.2954], ["In", 0.25, 0.25, 0.2954], ["In", 0.0, 0.5, 0.2954], ["In", 0.25, 0.75, 0.2954], ["In", 0.5, 0.0, 0.2954], ["In", 0.75, 0.25, 0.2954], ["In", 0.5, 0.5, 0.2954], ["In", 0.75, 0.75, 0.2954], ["Sb", 0.125, 0.375, 0.2461], ["Sb", 0.375, 0.125, 0.2461], ["Sb", 0.125, 0.875, 0.2461], ["Sb", 0.375, 0.625, 0.2461], ["Sb", 0.625, 0.375, 0.2461], ["Sb", 0.875, 0.125, 0.2461], ["Sb", 0.625, 0.875, 0.2461], ["Sb", 0.875, 0.625, 0.2461], ["In", 0.0, 0.25, 0.1969], ["In", 0.25, 0.0, 0.1969], ["In", 0.0, 0.75, 0.1969], ["In", 0.25, 0.5, 0.1969], ["In", 0.5, 0.25, 0.1969], ["In", 0.75, 0.0, 0.1969], ["In", 0.5, 0.75, 0.1969], ["In", 0.75, 0.5, 0.1969], ["Sb", 0.125, 0.125, 0.1477], ["Sb", 0.375, 0.375, 0.1477], ["Sb", 0.125, 0.625, 0.1477], ["Sb", 0.375, 0.875, 0.1477], ["Sb", 0.625, 0.125, 0.1477], ["Sb", 0.875, 0.375, 0.1477], ["Sb", 0.625, 0.625, 0.1477], ["Sb", 0.875, 0.875, 0.1477], ["In", 0.9978, 0.9975, 0.0982], ["In", 0.2502, 0.2538, 0.0962], ["In", 0.0035, 0.4933, 0.0966], ["In", 0.2492, 0.7506, 0.0986], ["In", 0.5071, 0.0001, 0.0948], ["In", 0.7531, 0.2456, 0.0995], ["In", 0.4983, 0.5011, 0.0986], ["In", 0.7503, 0.75, 0.1], ["Sb", 0.1176, 0.3664, 0.0408], ["Sb", 0.3865, 0.1446, 0.0453], ["Sb", 0.117, 0.8613, 0.0492], ["Sb", 0.3664, 0.6183, 0.0469], ["Sb", 0.612, 0.3647, 0.0515], ["Sb", 0.8426, 0.094, 0.0532], ["Sb", 0.5961, 0.8315, 0.0518], ["Sb", 0.8646, 0.6114, 0.0483], ["In", 0.9968, 0.197, 0.0124], ["In", 0.2384, 0.0146, 0.0137], ["In", 0.0136, 0.7054, 0.002], ["In", 0.2451, 0.5022, 0.993], ["In", 0.472, 0.3036, 0.9901], ["In", 0.7431, 0.8781, 0.9961], ["In", 0.48, 0.6851, 0.9812], ["In", 0.716, 0.4983, 0.003], ["O", 0.5622, 0.6644, 0.5073], ["O", 0.097, 0.2893, 0.8405], ["O", 0.177, 0.6762, 0.8728], ["O", 0.565, 0.6857, 0.6182], ["Hf", 0.5018, 0.5364, 0.7356], ["Hf", 0.0648, 0.9499, 0.6976], ["Hf", 0.3244, 0.0151, 0.6573], ["O", 0.6201, 0.6088, 0.9744], ["O", 0.1501, 0.2225, 0.5377], ["O", 0.5713, 0.2206, 0.6754], ["O", 0.5479, 0.3397, 0.9361], ["O", 0.832, 0.2072, 0.6023], ["Hf", 0.8311, 0.0424, 0.8568], ["O", 0.7365, 0.7804, 0.9422], ["O", 0.6066, 0.7301, 0.8845], ["O", 0.7868, 0.7417, 0.7063], ["O", 0.5009, 0.8208, 0.9509], ["Hf", 0.4169, 0.3634, 0.571], ["Hf", 0.9016, 0.3519, 0.576], ["Hf", 0.09, 0.6892, 0.8139], ["Hf", 0.7103, 0.3032, 0.9181], ["O", 0.7626, 0.387, 0.6146], ["O", 0.6561, 0.5478, 0.7372], ["Hf", 0.5404, 0.1748, 0.5623], ["O", 0.5277, 0.0172, 0.7262], ["Hf", 0.3361, 0.6565, 0.8826], ["Hf", 0.3955, 0.1002, 0.7445], ["O", 0.489, 0.0275, 0.5548], ["O", 0.5407, 0.848, 0.5711], ["O", 0.9412, 0.972, 0.895], ["O", 0.9477, 0.0314, 0.6725], ["Mg", 0.7866, 0.4788, 0.7705], ["Hf", 0.2913, 0.8284, 0.7428], ["Hf", 0.4254, 0.9462, 0.836], ["O", 0.2264, 0.6944, 0.7591], ["O", 0.7408, 0.7776, 0.5418], ["O", 0.8988, 0.0303, 0.5448], ["Hf", 0.1329, 0.9486, 0.5927], ["O", 0.0205, 0.4405, 0.5558], ["Mg", 0.8821, 0.4801, 0.9099], ["O", 0.3952, 0.7946, 0.6948], ["O", 0.3204, 0.9708, 0.9657], ["Hf", 0.5363, 0.8776, 0.6987], ["Hf", 0.5985, 0.96, 0.6071], ["O", 0.3073, 0.6091, 0.6221], ["O", 0.154, 0.8983, 0.7439], ["O", 0.6305, 0.1138, 0.6093], ["O", 0.1746, 0.4357, 0.6224], ["Hf", 0.775, 0.0971, 0.9568], ["O", 0.0006, 0.0273, 0.7438], ["O", 0.303, 0.4914, 0.8792], ["O", 0.1661, 0.5382, 0.6892], ["Hf", 0.0358, 0.9354, 0.7923], ["O", 0.6367, 0.169, 0.7623], ["O", 0.3607, 0.7779, 0.6056], ["O", 0.3651, 0.4117, 0.9642], ["Hf", 0.9361, 0.6967, 0.7311], ["O", 0.4505, 0.0623, 0.7992], ["O", 0.2883, 0.7571, 0.9304], ["Mg", 0.1832, 0.1891, 0.8152], ["O", 0.0455, 0.0763, 0.6069], ["O", 0.2858, 0.3327, 0.81], ["Hf", 0.8629, 0.09, 0.7231], ["Hf", 0.5996, 0.2968, 0.7296], ["O", 0.6954, 0.5824, 0.5715], ["O", 0.4942, 0.9625, 0.8946], ["O", 0.7582, 0.0032, 0.7435], ["O", 0.2805, 0.3799, 0.5481], ["O", 0.2993, 0.3467, 0.6888], ["O", 0.7377, 0.9607, 0.583], ["O", 0.3585, 0.1463, 0.679], ["Hf", 0.0259, 0.1451, 0.5529], ["Hf", 0.434, 0.6917, 0.6497], ["O", 0.8731, 0.9423, 0.9671], ["Hf", 0.3836, 0.896, 0.5689], ["Mg", 0.1431, 0.3485, 0.5749], ["O", 0.8093, 0.6051, 0.8934], ["O", 0.4284, 0.6011, 0.9276], ["O", 0.5046, 0.4554, 0.788], ["Hf", 0.2137, 0.7052, 0.5908], ["O", 0.6638, 0.9836, 0.9586], ["O", 0.3305, 0.9731, 0.7159], ["O", 0.0978, 0.0766, 0.9957], ["Hf", 0.6679, 0.4389, 0.5689], ["O", 0.564, 0.8899, 0.8238], ["O", 0.7534, 0.145, 0.9032], ["O", 0.9164, 0.2448, 0.5306], ["O", 0.5953, 0.3093, 0.5912], ["O", 0.5199, 0.4616, 0.5453], ["O", 0.684, 0.7177, 0.8105], ["O", 0.4379, 0.249, 0.7382], ["O", 0.9053, 0.9769, 0.8132], ["Hf", 0.8535, 0.8762, 0.5647], ["O", 0.7346, 0.5172, 0.8257], ["O", 0.6196, 0.8544, 0.7484], ["Hf", 0.6293, 0.0025, 0.7743], ["Hf", 0.8084, 0.4546, 0.6692], ["Hf", 0.2781, 0.3168, 0.749], ["O", 0.7183, 0.2302, 0.9713], ["O", 0.9646, 0.6258, 0.6743], ["Hf", 0.9887, 0.7528, 0.6344], ["Hf", 0.6981, 0.2412, 0.6396], ["O", 0.4637, 0.3878, 0.8566], ["O", 0.3274, 0.477, 0.756], ["Hf", 0.1337, 0.7367, 0.9248], ["O", 0.978, 0.743, 0.9407], ["Hf", 0.5338, 0.7331, 0.8265], ["O", 0.7991, 0.1566, 0.6732], ["O", 0.9018, 0.8469, 0.5073], ["Hf", 0.3629, 0.4628, 0.8196], ["Hf", 0.6181, 0.8824, 0.912], ["O", 0.5805, 0.7183, 0.6929], ["Hf", 0.9484, 0.1675, 0.6437], ["O", 0.8471, 0.3385, 0.8977], ["Hf", 0.7105, 0.7231, 0.6543], ["O", 0.18, 0.6456, 0.533], ["Hf", 0.0586, 0.5186, 0.6445], ["O", 0.8367, 0.7709, 0.6181], ["Hf", 0.6732, 0.6179, 0.9171], ["O", 0.9101, 0.3782, 0.7994], ["Mg", 0.1471, 0.4402, 0.8564], ["O", 0.1285, 0.0451, 0.8207], ["O", 0.6858, 0.3569, 0.7779], ["O", 0.1167, 0.8893, 0.9266], ["O", 0.5947, 0.5059, 0.8888], ["Mg", 0.7746, 0.0999, 0.5655], ["Hf", 0.9544, 0.3221, 0.8522], ["O", 0.4629, 0.9539, 0.642], ["O", 0.424, 0.2269, 0.6055], ["O", 0.2588, 0.1676, 0.7624], ["Hf", 0.0216, 0.0241, 0.9457], ["Hf", 0.6764, 0.7, 0.7497], ["O", 0.974, 0.6249, 0.8347], ["O", 0.1008, 0.0105, 0.5366], ["Hf", 0.3752, 0.8881, 0.9249], ["Hf", 0.6129, 0.4285, 0.8321], ["Hf", 0.8231, 0.6538, 0.8335], ["O", 0.5192, 0.6732, 0.7695], ["O", 0.8711, 0.1881, 0.8397], ["O", 0.1838, 0.5406, 0.8126], ["Hf", 0.6142, 0.7065, 0.5583], ["Hf", 0.7436, 0.2222, 0.8042], ["O", 0.9952, 0.7875, 0.7748], ["O", 0.0706, 0.6348, 0.6064], ["O", 0.3799, 0.8721, 0.5093], ["O", 0.707, 0.0739, 0.8216], ["Hf", 0.1511, 0.9698, 0.8726], ["O", 0.7397, 0.5778, 0.6564], ["O", 0.4038, 0.5766, 0.6882], ["O", 0.5109, 0.4042, 0.7032], ["O", 0.0204, 0.2633, 0.5987], ["O", 0.8861, 0.4417, 0.7225], ["O", 0.7797, 0.389, 0.5349], ["O", 0.4447, 0.2548, 0.527], ["O", 0.428, 0.6088, 0.8374], ["O", 0.4092, 0.4133, 0.6281], ["O", 0.0123, 0.4443, 0.883], ["O", 0.7155, 0.3427, 0.6889], ["O", 0.6468, 0.8804, 0.6551], ["Hf", 0.2939, 0.4824, 0.6584], ["O", 0.9929, 0.8174, 0.6895], ["O", 0.6719, 0.2984, 0.854], ["O", 0.859, 0.2151, 0.7583], ["Hf", 0.4514, 0.4499, 0.9112], ["O", 0.225, 0.8362, 0.5557], ["O", 0.9385, 0.429, 0.6359], ["Hf", 0.8666, 0.8363, 0.9119], ["O", 0.8288, 0.6357, 0.7689], ["O", 0.103, 0.8438, 0.8377], ["O", 0.9275, 0.1436, 0.957], ["O", 0.2879, 0.9961, 0.5964], ["O", 0.9838, 0.2399, 0.6946], ["Hf", 0.9702, 0.3309, 0.7447], ["O", 0.746, 0.9325, 0.887], ["O", 0.4092, 0.7895, 0.8655], ["O", 0.751, 0.4583, 0.9451], ["O", 0.144, 0.8057, 0.6279], ["O", 0.1698, 0.9905, 0.658], ["Hf", 0.4311, 0.2807, 0.6644], ["O", 0.6731, 0.1678, 0.53], ["O", 0.9941, 0.8658, 0.5899], ["O", 0.1408, 0.6297, 0.9708], ["O", 0.1114, 0.0864, 0.9065], ["O", 0.1262, 0.3721, 0.7481], ["O", 0.8625, 0.7839, 0.8587], ["O", 0.3003, 0.9625, 0.875], ["Hf", 0.1814, 0.5472, 0.7512], ["O", 0.3653, 0.8612, 0.7905], ["O", 0.0412, 0.6037, 0.7569]]}, "definitions": "The barrier for holes is the channel's valence edge less the insulator's, and that for electrons is the insulator's conduction edge less the channel's. By our own rule, the glass's valence edge passes over one filled level for every 20 anions, which in oxides usually puts it 0.2 to 0.7 eV under the highest, and with nitrogen can put it further. Its conduction edge passes over up to as many empty levels that are spread over fewer than ten atoms.", "notes_on_the_results": {"caveats": ["The channel has next to no gap in this calculation, and any that the real one has would lower the barrier for electrons."]}, "run_times": ["r²SCAN and HSE06 on the channel's crystal in our DFT code (8 atoms): 59 s on 16 vCPUs (AMD EPYC).", "melt, quench and vibrations of the glass with PET-MAD, 6 runs (104 atoms): 1,799 to 2,653 s each on 4 vCPUs (AMD EPYC).", "r²SCAN relaxation of the glass in our DFT code, 6 runs (104 atoms): 200 to 712 s each on 16 vCPUs (AMD EPYC).", "levels of the glass in our DFT code, once with HSE06 and twice with dielectric-dependent PBE0, 6 runs (104 atoms): 451 to 629 s each on 16 vCPUs (AMD EPYC).", "melt and quench of the insulator on the channel with PET-MAD, 10 runs (277 atoms): 995 to 1,517 s each on 16 vCPUs (AMD EPYC).", "r²SCAN relaxation of the stack in our DFT code, 10 runs (277 atoms): 444 to 1,409 s each on 16 vCPUs (AMD EPYC, Intel Xeon)."]}